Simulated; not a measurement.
{"material": "amorphous Si₈₆Zr₁₄ oxynitride with 66% N", "nominal_atomic_percent": {"N": 39.64, "O": 20.42, "Si": 34.35, "Zr": 5.59}, "how_its_cells_were_made": "The learned potential PET-MAD-S 1.6 cooled 6 melts of about 99 atoms (starting temperature 3800 to 4300 K) at 83 to 94 K/ps, with its pressure corrected to DFT's, to 45% of their starting temperature, and then to 300 K in a few ps. VASP, in r²SCAN+rVV10 without spin, then relaxed each glass's atoms and volume at 0 K. Springs kept the hot anions from pairing. So fast a quench leaves more disorder than a real glass has, and the composition may really crystallise or unmix.", "cell": "Number 1 of 6. One cell's values scatter about the glass's.", "atoms_in_the_cell": {"N": 40, "O": 20, "Si": 34, "Zr": 6}, "structure": {"method": "A learned potential's quench, last relaxed in r²SCAN+rVV10 by our DFT code.", "cubic_cell_side_angstrom": 10.509, "positions_angstrom": {"N": [[7.05, 6.97, 5.92], [2.36, 1.86, 6.12], [6.53, 3.4, 2.16], [0.73, 1.11, 8.31], [5.65, 8.59, 0.52], [3.32, 3.56, 3.95], [3.04, 7.63, 7.3], [3.28, 9.28, 2.11], [6.79, 4.38, 9.87], [8.21, 4.52, 4.43], [8.49, 0.76, 6.75], [5.34, 0.79, 2.86], [5.83, 4.55, 4.75], [3.62, 4.07, 6.58], [6.67, 9.91, 5.29], [4.22, 10.31, 9.98], [7.26, 2.04, 4.48], [3.45, 2.57, 9.26], [8.46, 8.85, 7.45], [9.11, 8.89, 4.82], [4.48, 8.57, 5.13], [9.94, 4.51, 2.0], [9.75, 6.45, 7.09], [10.46, 1.51, 2.02], [3.08, 7.69, 10.23], [8.54, 2.44, 8.65], [0.22, 5.13, 4.71], [4.07, 5.7, 8.53], [2.49, 1.01, 3.57], [4.22, 4.51, 1.12], [1.23, 5.65, 9.46], [5.16, 8.55, 8.2], [6.65, 6.12, 1.06], [0.68, 9.81, 6.51], [0.05, 2.17, 4.74], [6.9, 8.13, 3.24], [6.19, 2.25, 7.84], [0.11, 3.71, 7.6], [1.56, 5.65, 6.77], [9.29, 6.78, 2.85]], "O": [[2.5, 5.83, 2.87], [4.74, 7.03, 2.62], [3.68, 6.09, 5.25], [3.23, 1.41, 1.22], [9.1, 6.16, 10.49], [0.1, 3.02, 10.27], [9.53, 0.09, 10.28], [1.06, 7.69, 4.89], [7.45, 6.71, 8.7], [7.79, 1.06, 1.51], [7.52, 4.44, 7.03], [9.1, 9.42, 2.08], [0.76, 7.08, 1.1], [3.32, 10.38, 7.19], [0.61, 10.0, 3.73], [5.61, 1.89, 0.29], [1.84, 3.62, 1.52], [0.58, 8.33, 9.28], [6.94, 10.48, 9.1], [4.74, 1.46, 5.28]], "Si": [[0.42, 6.42, 5.76], [1.7, 0.53, 7.0], [3.25, 5.92, 6.95], [1.4, 7.23, 10.12], [7.18, 3.52, 8.45], [5.71, 9.51, 9.51], [0.38, 5.39, 8.02], [8.18, 7.22, 7.32], [6.08, 0.8, 4.46], [9.53, 5.18, 3.55], [6.06, 7.53, 1.83], [8.2, 9.74, 6.04], [0.27, 9.16, 5.05], [0.26, 3.12, 1.37], [5.94, 4.52, 0.96], [4.05, 8.89, 6.81], [4.08, 1.44, 10.37], [6.34, 1.71, 1.73], [3.95, 7.4, 8.74], [7.11, 5.29, 5.62], [4.2, 4.55, 5.05], [6.89, 3.56, 3.79], [9.95, 6.17, 1.38], [9.25, 0.37, 1.33], [3.02, 4.38, 2.38], [8.63, 8.34, 3.23], [3.61, 0.41, 2.44], [10.31, 2.46, 8.77], [3.89, 8.97, 0.57], [6.17, 8.3, 4.84], [7.53, 5.93, 10.11], [0.73, 1.11, 3.54], [7.49, 1.16, 8.11], [3.27, 1.94, 4.66]], "Zr": [[4.17, 2.24, 7.4], [8.9, 2.58, 5.8], [10.08, 9.77, 8.49], [1.35, 3.71, 5.84], [3.05, 4.5, 9.88], [3.18, 7.61, 3.58]]}}, "density": {"method": "The volume that VASP's r²SCAN+rVV10 gave after the learned potential's quench.", "known_error": "It was 4% from the measured density (root mean square) in 45 oxide glasses and dense films.", "g_per_cm3": 3.41}, "thermal_conductivity": {"method": "Calculated by the harmonic theory of Allen and Feldman, in r²SCAN+rVV10 without spin, by our plane-wave PAW DFT code. That relaxed the cell's atoms again at its volume, to 0.003 eV/Å, and found its force constants by perturbation theory, at 500 eV and Γ. They were interpolated to 4×4×4 wavevectors, with the long-ranged forces of the Born charges. A mode's diffusivity sums its couplings to the others by the heat flux, and we gave that sum's delta function a Gaussian's standard deviation of 1.7 meV, which is four spacings of the lower half of the modes. The modes have Bose–Einstein statistics, and the structure is frozen at every temperature. Anharmonicity, the long free paths of sound waves, any electrons' heat and a film's interfaces are left out.", "known_error": "It usually reads low, and it failed its check on films. For about 55 bulk oxide glasses at room temperature, it gave a median 0.8 of the measured value, and 0.65 to 1.1 for eight in ten. About a quarter of those were measured as diffusivities, which we multiplied by our own heat capacities. For 19 oxide and nitride films the median was 0.8 too, but that range was 0.5 to 1.6, and it predicted the changes between one laboratory's films no better than assuming none. In–Zn and In–Ga–Zn oxides read 0.45 to 0.75, and no oxide of Hf or Zr could be checked. Other temperatures are nearly unchecked, and the cold values can be much lower still, as Si₃N₄'s was at 100 K.", "cautions": ["Some of these results are doubtful; see the notes after them."], "at_300_k_w_per_m_k": 1.15, "along_x_y_and_z_at_300_k_w_per_m_k": [1.06, 1.23, 1.18], "by_temperature_w_per_m_k": {"100 K": 0.448, "150 K": 0.703, "200 K": 0.897, "250 K": 1.04, "300 K": 1.15, "400 K": 1.31, "500 K": 1.4, "600 K": 1.46}, "notes_on_the_results": {"cautions": ["In this cell, halving or doubling the Gaussian changes the value at 100 K by 14%."]}}, "dielectric_response": {"method": "Perturbation theory in r²SCAN+rVV10 by our DFT code, on a shifted 2×2×2 mesh, with the ions' part from the harmonic modes at Γ. One soft mode can dominate that part in a cell.", "known_error": "These weren't themselves checked against measurements. In 356 oxide cells both constants were a median 2% above those of a method in VASP, whose static constant erred by about 25% against measured oxides. That one was 1.6 to 1.8 times too high for five of nine films with much La or Zr, and only 0.4 to 0.6 of the four highest measured constants, those of Nb₂O₅, SrTa₂O₆, LaLuO₃ and a bismuth borate.", "electronic_dielectric_constant": 4.02, "static_dielectric_constant": 9.04, "mean_born_charges_e": {"N": -2.47, "O": -2.15, "Si": 3.38, "Zr": 4.49}}, "run_times": ["r²SCAN+rVV10 relaxation, perturbation theory with a field and Allen–Feldman sums in our DFT code (100 atoms): 438 s on 16 vCPUs (AMD EPYC)."]}